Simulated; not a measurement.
{"formula": "C15H16N4O", "space_group": "P-1", "property": "electric field gradients and quadrupole couplings", "method": {"name": "r²SCAN+rVV10", "program": "dft", "known_error": "In our tests on 74 crystals, 83 quadrupole couplings of various elements lay typically 10% from the measured ones, and within 25% four times in five, though small ones can be far off."}, "notes": ["The gradients are for atoms at rest. Vzz is the tensor's principal value of largest size. A coupling is the size of eQVzz/h, for the isotope's tabulated quadrupole moment Q (Stone, IAEA, INDC(NDS)-0833, 2021). A site's number counts its element's sites in the structure's order.", "Our tests had no ²H, and no ¹⁴N in a molecule. Where water or a CH₃, NH₃ or NH₄ group turns, a measured coupling is an average, and can be far smaller.", "The remaining notes are on the crystal's structure and ground state.", "In a crystal of molecules, the gap in r²SCAN+rVV10 was typically 35 to 45% narrower than by G₀W₀ in our tests."], "caution": "Some of these results are doubtful; see the notes after them.", "values": {"sites": {"C1": {"Vzz_1e21_V_per_m2": 3.02, "asymmetry": 0.16}, "C2": {"Vzz_1e21_V_per_m2": 2.25, "asymmetry": 0.66}, "C3": {"Vzz_1e21_V_per_m2": 2.65, "asymmetry": 0.23}, "C4": {"Vzz_1e21_V_per_m2": 3.29, "asymmetry": 0.02}, "C5": {"Vzz_1e21_V_per_m2": -1.68, "asymmetry": 0.84}, "C6": {"Vzz_1e21_V_per_m2": 3.05, "asymmetry": 0.17}, "C7": {"Vzz_1e21_V_per_m2": 1.97, "asymmetry": 0.59}, "C8": {"Vzz_1e21_V_per_m2": 1.86, "asymmetry": 0.15}, "C9": {"Vzz_1e21_V_per_m2": 2.84, "asymmetry": 0.2}, "C10": {"Vzz_1e21_V_per_m2": 1.07, "asymmetry": 0.84}, "C11": {"Vzz_1e21_V_per_m2": -2.03, "asymmetry": 0.33}, "C12": {"Vzz_1e21_V_per_m2": 0.82, "asymmetry": 0.37}, "C13": {"Vzz_1e21_V_per_m2": 0.95, "asymmetry": 0.54}, "C14": {"Vzz_1e21_V_per_m2": 3.86, "asymmetry": 0.04}, "C15": {"Vzz_1e21_V_per_m2": 2.38, "asymmetry": 0.72}, "H1": {"Vzz_1e21_V_per_m2": 2.91, "asymmetry": 0.07, "isotope": "2H", "quadrupole_coupling_size_MHz": 0.201, "highest_NQR_line_MHz": 0.154}, "H2": {"Vzz_1e21_V_per_m2": 2.88, "asymmetry": 0.06, "isotope": "2H", "quadrupole_coupling_size_MHz": 0.199, "highest_NQR_line_MHz": 0.152}, "H3": {"Vzz_1e21_V_per_m2": 2.8, "asymmetry": 0.03, "isotope": "2H", "quadrupole_coupling_size_MHz": 0.193, "highest_NQR_line_MHz": 0.147}, "H4": {"Vzz_1e21_V_per_m2": 2.83, "asymmetry": 0.03, "isotope": "2H", "quadrupole_coupling_size_MHz": 0.195, "highest_NQR_line_MHz": 0.148}, "H5": {"Vzz_1e21_V_per_m2": 2.88, "asymmetry": 0.07, "isotope": "2H", "quadrupole_coupling_size_MHz": 0.199, "highest_NQR_line_MHz": 0.153}, "H6": {"Vzz_1e21_V_per_m2": 2.82, "asymmetry": 0.06, "isotope": "2H", "quadrupole_coupling_size_MHz": 0.195, "highest_NQR_line_MHz": 0.149}, "H7": {"Vzz_1e21_V_per_m2": 2.75, "asymmetry": 0.03, "isotope": "2H", "quadrupole_coupling_size_MHz": 0.19, "highest_NQR_line_MHz": 0.144}, "H8": {"Vzz_1e21_V_per_m2": 2.81, "asymmetry": 0.04, "isotope": "2H", "quadrupole_coupling_size_MHz": 0.194, "highest_NQR_line_MHz": 0.148}, "H9": {"Vzz_1e21_V_per_m2": 2.83, "asymmetry": 0.07, "isotope": "2H", "quadrupole_coupling_size_MHz": 0.196, "highest_NQR_line_MHz": 0.15}, "H10": {"Vzz_1e21_V_per_m2": 2.74, "asymmetry": 0.02, "isotope": "2H", "quadrupole_coupling_size_MHz": 0.189, "highest_NQR_line_MHz": 0.143}, "H11": {"Vzz_1e21_V_per_m2": 2.72, "asymmetry": 0.02, "isotope": "2H", "quadrupole_coupling_size_MHz": 0.188, "highest_NQR_line_MHz": 0.142}, "H12": {"Vzz_1e21_V_per_m2": 2.82, "asymmetry": 0.04, "isotope": "2H", "quadrupole_coupling_size_MHz": 0.195, "highest_NQR_line_MHz": 0.148}, "H13": {"Vzz_1e21_V_per_m2": 2.91, "asymmetry": 0.06, "isotope": "2H", "quadrupole_coupling_size_MHz": 0.201, "highest_NQR_line_MHz": 0.154}, "H14": {"Vzz_1e21_V_per_m2": 2.83, "asymmetry": 0.03, "isotope": "2H", "quadrupole_coupling_size_MHz": 0.195, "highest_NQR_line_MHz": 0.148}, "H15": {"Vzz_1e21_V_per_m2": 2.81, "asymmetry": 0.04, "isotope": "2H", "quadrupole_coupling_size_MHz": 0.194, "highest_NQR_line_MHz": 0.148}, "H16": {"Vzz_1e21_V_per_m2": 2.63, "asymmetry": 0.23, "isotope": "2H", "quadrupole_coupling_size_MHz": 0.182, "highest_NQR_line_MHz": 0.147}, "O": {"Vzz_1e21_V_per_m2": -12.9, "asymmetry": 0.71, "isotope": "17O", "quadrupole_coupling_size_MHz": 7.97, "highest_NQR_line_MHz": 2.21}, "N1": {"Vzz_1e21_V_per_m2": -10.1, "asymmetry": 0.46, "Vzz_axis": "at 37° to its shortest bond (to C)", "isotope": "14N", "quadrupole_coupling_size_MHz": 5.01, "highest_NQR_line_MHz": 4.34}, "N2": {"Vzz_1e21_V_per_m2": -10.6, "asymmetry": 0.42, "Vzz_axis": "at 43° to its shortest bond (to C)", "isotope": "14N", "quadrupole_coupling_size_MHz": 5.24, "highest_NQR_line_MHz": 4.47}, "N3": {"Vzz_1e21_V_per_m2": -6.53, "asymmetry": 0.55, "Vzz_axis": "at 89° to its shortest bond (to N)", "isotope": "14N", "quadrupole_coupling_size_MHz": 3.23, "highest_NQR_line_MHz": 2.86}, "N4": {"Vzz_1e21_V_per_m2": 6.17, "asymmetry": 1.0, "isotope": "14N", "quadrupole_coupling_size_MHz": 3.05, "highest_NQR_line_MHz": 3.05}}}, "structure": {"cell": {"a": 6.221, "b": 8.366, "c": 13.401, "alpha": 102.95, "beta": 94.24, "gamma": 107.06}, "sites": [["C", "2i", 0.0517, 0.1567, 0.4121], ["C", "2i", 0.0801, 0.875, 0.3353], ["C", "2i", 0.1231, 0.1642, 0.7309], ["C", "2i", 0.1509, 0.8825, 0.6538], ["C", "2i", 0.1584, 0.6059, 0.1355], ["C", "2i", 0.1664, 0.0367, 0.407], ["C", "2i", 0.198, 0.746, 0.3343], ["C", "2i", 0.2189, 0.6303, 0.2424], ["C", "2i", 0.238, 0.0434, 0.7249], ["C", "2i", 0.2873, 0.1216, 0.1633], ["C", "2i", 0.3263, 0.506, 0.2488], ["C", "2i", 0.3254, 0.1978, 0.9946], ["C", "2i", 0.3424, 0.6767, 0.8643], ["C", "2i", 0.3986, 0.2632, 0.1113], ["C", "2i", 0.4262, 0.5006, 0.3479], ["H", "2i", 0.0709, 0.6719, 0.0949], ["H", "2i", 0.1173, 0.2807, 0.4691], ["H", "2i", 0.1027, 0.091, 0.1517], ["H", "2i", 0.1409, 0.1547, 0.9741], ["H", "2i", 0.1943, 0.2908, 0.785], ["H", "2i", 0.2423, 0.7896, 0.6485], ["H", "2i", 0.2699, 0.5817, 0.9067], ["H", "2i", 0.2807, 0.7868, 0.8891], ["H", "2i", 0.3231, 0.065, 0.4586], ["H", "2i", 0.2845, 0.6218, 0.7815], ["H", "2i", 0.3483, 0.1596, 0.246], ["H", "2i", 0.3275, 0.0047, 0.1284], ["H", "2i", 0.3977, 0.076, 0.7751], ["H", "2i", 0.3848, 0.0873, 0.9677], ["H", "2i", 0.3999, 0.2961, 0.9548], ["H", "2i", 0.4401, 0.6178, 0.5018], ["O", "2i", 0.4654, 0.5948, 0.6323], ["N", "2i", 0.2179, 0.4763, 0.0817], ["N", "2i", 0.2843, 0.739, 0.4246], ["N", "2i", 0.3195, 0.415, 0.1499], ["N", "2i", 0.3912, 0.6218, 0.4273]], "relaxed_in": "r²SCAN+rVV10", "starting_structure": "a measured one from the Crystallography Open Database"}, "ground_state": {"method": "r²SCAN+rVV10", "program": "dft", "energy_above_hull_meV_per_atom": 197, "magnetic_order": "none"}, "notes_on_the_results": {"notes": ["By Löwdin's projections, N1's p orbital along the axis of Vzz holds 1.55 electrons, and the two across it 1.10 each on average; N2's p orbital along the axis of Vzz holds 1.57 electrons, and the two across it 1.09 each on average; N3's p orbital along the axis of Vzz holds 1.46 electrons, and the two across it 1.14 each on average. These counts move charge from anions to cations, so they compare only between sites with like neighbours, and to about 0.03 electron. In our tests such counts followed large changes of a gradient, but not always those of about 10%.", "Where the asymmetry is near 1, Vzz's sign and axis say little.", "The remaining notes are on the crystal's structure and ground state.", "Its volume ends 6% smaller than in the measured structure from which it began. The calculation leaves out thermal and zero-point expansion."]}, "run_times": {"this_property": ["r²SCAN+rVV10 single point with electric field gradients (72 atoms, 80 k-points): 51 s on 16 vCPUs (Intel Xeon).", "r²SCAN+rVV10 single point (72 atoms, 80 k-points): 82 s on 16 vCPUs (Intel Xeon).", "Together these used 35 vCPU-minutes."]}}